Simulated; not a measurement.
{"step": "SiBr3N(CH3)2* → SiBr2N(CH3)2* + Br*", "face": "NbSi₂(10-12)", "about": "Part of a network of reactions for the thermal atomic layer deposition of NbSi2 on itself. The slab was cut from the crystal at rev-vdW-DF2's lattice (a = 4.810, c = 6.607 Å), and is 7.6 Å thick, with its lowest 52% of atoms held and Si outermost. In rev-vdW-DF2 it had the lowest surface energy, by only 1 to 3%, of 24 endings of 6 low-index faces that aren't polar, each in its smallest cell, at chemical potentials midway between those of the film's equilibria with its two neighbouring solids. In rev-vdW-DF2's tests of this slab with Cl, CO and an adatom, a finer k-mesh than the energies' moved an energy of adsorption by up to 0.006 eV (0.5%), a wider cell (where the site was the same) by 0.01 eV (1.0%), and more held layers by 0.03 eV (2.5%), where the percentages are of those energies' mean size.", "method": "Plane-wave PAW DFT in our DFT code. rev-vdW-DF2 made the structures and vibrations, from starts that learned potentials proposed, and r²SCAN+rVV10, optB88-vdW and RPBE are single points on those structures. optB88-vdW is close kin to rev-vdW-DF2, so their agreement shows little, and RPBE has no dispersion, so it binds large fragments too weakly. A star marks what is adsorbed. Each fragment is alone in its cell on a clean face, where a film that grows is crowded and rough. Energies are electronic, with no zero-point energy unless they say so. The slab is Nb27Si60, with its lowest 45 atoms held, in a cell of 1.53 nm² by 25 Å, with a dipole correction. Its k-mesh is 2×2 shifted for structures and 3×3 shifted for energies, which are extrapolated from a Gaussian smearing of 0.2 eV. Each energy had a search for lower electronic states. rev-vdW-DF2's also tested for a magnet, and the other methods have spin only where it found one. Wavenumbers are with the slab held still, so by the reduced mass the stretch of a bond to one of its atoms is too low, by up to about half where that atom is much the lighter. Reactants and products are each at their lowest found, and apart, from runs that aren't among those timed here. For a metal complex that any cycle doses, a whole silane, H2, O2, O3 and N2O, that is only among the forms in which it lands from the gas. Free molecules and solids were relaxed in rev-vdW-DF2 too, in cells and meshes of their own, and each method has one cutoff for them and the slab. Atoms count as bonded within 1.22 times the sum of their covalent radii plus 0.1 Å, and hollows of different stacking aren't told apart.", "search": "The learned potential PET-MAD began 18 scans and 40 guesses with the bonds half made, and refined the lowest, which it also tried at 24 other places. Another learned potential climbed from 32 copies of the lowest tops. DFT tried 4 of the lowest paths, and a lower one may exist. Moves between sites and conformers are taken to be faster than the step. One calculator jumped between all these structures, which is the likely cause of any warning on its trajectory's energy.", "known_errors": ["Against 15 barriers of small molecules on Ru, Rh, Ir and NiAl, derived from measurements (three are those of functionals that match molecular beams, one of them RPBE), the mean absolute error was 0.41 eV (46% of the mean size) in rev-vdW-DF2, 0.50 (55%) in r²SCAN+rVV10, 0.35 (39%) in optB88-vdW and 0.16 (18%) in RPBE. On average rev-vdW-DF2 put the 7 from the gas 0.56 eV (77%) too low, the 5 splittings on the surface 0.29 eV (31%) too low and the 3 recombinations 0.28 eV (22%) too high. In rev-vdW-DF2, 29 differences between them of over 0.2 eV (0.87 on average) were 58% off, and 86% had the right sign. So rev-vdW-DF2 missed our pass mark (0.2 eV and 25%, with differences under 50% off and 85% right in sign). RPBE met it. Trends between faces are barely tested. No measured case had a halogen, a precursor or a large ligand, or was on Mo or a silicide.", "A random 162 steps were searched again on PET-MAD alone, about three times as hard and from another seed. In rev-vdW-DF2 its top was over 0.1 eV lower (about 14% of a typical barrier) in 24, and that much higher in 11. Only 10 of the lower ones were converged saddles that lead to the products, and those were at most 0.5 eV lower.", "As a test of the program alone, VASP made r²SCAN+rVV10 single points on the same structures for 1099 steps of smaller fragments without spin. Its barriers differed from our DFT code's by a mean 0.004 eV (0.6% of their mean size), and by at most 0.03."], "outcome": "The top is a saddle that was converged on DFT's forces, with a negative curvature along its mode. DFT relaxations from its two sides gave the structures before and after it. Those could stop at 0.05 eV/Å, so either may be a shelf and no true minimum.", "top_above_the_reactants_eV": {"rev-vdW-DF2": 0.46, "r²SCAN+rVV10": 0.45, "optB88-vdW": 0.46, "RPBE": 0.45, "range": "0.01 eV, 2% of their mean size (0.01 eV without RPBE)"}, "top_above_the_free_molecule_eV": {"rev-vdW-DF2": -0.33, "r²SCAN+rVV10": -0.35, "optB88-vdW": -0.4, "RPBE": 1.0, "range": "1.40 eV, 269% of their mean size (0.07 eV without RPBE)", "signs": "differ, but only by RPBE's"}, "reaction_energy_eV": {"rev-vdW-DF2": -1.71, "r²SCAN+rVV10": -1.78, "optB88-vdW": -1.6, "RPBE": -1.45, "range": "0.33 eV, 20% of their mean size (0.18 eV without RPBE)", "signs": "agree"}, "rates": {"about": "By transition-state theory, at kT/h over the highest in free energy of the top and the two sides, with no tunnelling, diffusion or count of equivalent paths. Where two fragments meet, a constant is per site, and is to be multiplied by both coverages. The adsorbate's atoms vibrate harmonically on a rigid slab, with imaginary modes and those under 50 cm⁻¹ raised to that, which understates the entropy of what is loosely bound.", "°C": [200, 300, 400], "forward": {"rev-vdW-DF2_zero_point_change_to_the_top_eV": -0.04, "rev-vdW-DF2_prefactor_over_the_top_at_300_°C_per_s": "1.1e+13", "log10_rate_constant_per_s": {"rev-vdW-DF2": [8.5, 9.3, 9.9], "r²SCAN+rVV10": [8.6, 9.4, 10.0], "optB88-vdW": [8.5, 9.3, 9.9], "RPBE": [8.6, 9.4, 10.0], "range": [0.1, 0.1, 0.1], "range_without_RPBE": [0.1, 0.1, 0.1]}}, "backward": {"rev-vdW-DF2_zero_point_change_to_the_top_eV": -0.04, "rev-vdW-DF2_prefactor_over_the_top_at_300_°C_per_s": "5.7e+13", "log10_rate_constant_per_s": {"rev-vdW-DF2": [-8.9, -4.9, -2.1], "r²SCAN+rVV10": [-9.6, -5.5, -2.6], "optB88-vdW": [-7.9, -4.0, -1.3], "RPBE": [-6.1, -2.6, -0.1], "range": [3.5, 2.9, 2.5], "range_without_RPBE": [1.7, 1.5, 1.3]}}, "from_the_gas": {"about": "Of an ideal gas that is trapped at every collision, and then either leaves or takes this step, on 15 sites a nm².", "collisions_per_site_and_s_at_10_Pa": [4600.0, 4200.0, 3800.0], "log10_chance_per_collision": {"rev-vdW-DF2": [-2.1, -2.6, -2.9], "r²SCAN+rVV10": [-1.9, -2.4, -2.7], "optB88-vdW": [-1.4, -1.9, -2.3], "RPBE": [-16.3, -14.3, -12.8], "range": [14.9, 12.4, 10.5], "range_without_RPBE": [0.7, 0.7, 0.6]}}}, "in_rev-vdW-DF2": {"apart": {"SiBr3N(CH3)2*": "Br to 1 Nb", "Br*": "Br to 1 Nb and 1 Si", "SiBr2N(CH3)2*": "N to 1 Si; Si to 1 Nb and 1 Si"}, "along_the_path": {"before": {"eV_against_the_top_on_the_structures_mesh": -0.21, "parting_Si10–Br13_Å": 2.21, "bonded": "Br to 1 Nb"}, "top": {"eV_against_the_top_on_the_structures_mesh": 0.0, "parting_Si10–Br13_Å": 2.33, "bonded": "Br to 1 Nb (×2)"}, "after": {"eV_against_the_top_on_the_structures_mesh": -1.15, "parting_Si10–Br13_Å": 3.45, "bonded": "Si to 1 Si; Br to 1 Nb; Br to 2 Nb"}}, "at_the_top": {"bonds_to_the_slab_Å": {"Br12–Nb(s)": [2.89], "Br13–Nb(s)": [2.97]}, "own_bonds_Å": {"C1–N5": 1.46, "N5–C6": 1.46, "N5–Si10": 1.7, "Si10–Br11": 2.26, "Si10–Br12": 2.36, "Si10–Br13": 2.33}, "bader_charge_e": -0.14, "bader_charges_e": {"C1": 0.33, "N5": -1.47, "C6": 0.34, "Si10": 2.35, "Br11": -0.63, "Br12": -0.57, "Br13": -0.6}, "work_function_eV": {"clean": 4.98, "with_it": 4.51}, "d_band_centre_of_the_bonded_atoms_when_clean_eV": 0.64, "largest_move_of_a_slab_atom_Å": 0.73, "wavenumbers_cm-1": "57i 21 31 42 50 57 74 95 98 109 126 134 136 168 192 252 280 362 388 414 674 972 1050 1065 1110 1143 1270 1391 1412 1418 1426 1435 1457 2862 2881 2938 2948 3033 3035", "structure_Å": "C1 0.00 0.00 3.39; H2 -0.66 0.12 4.26; H3 -0.43 0.57 2.54; H4 0.98 0.43 3.63; N5 0.11 -1.42 3.04; C6 -1.18 -2.03 2.76; H7 -1.68 -1.52 1.92; H8 -1.84 -1.96 3.64; H9 -1.07 -3.09 2.50; Si10 1.61 -2.20 2.90; Br11 2.40 -2.80 4.93; Br12 1.39 -4.35 1.97; Br13 3.30 -0.70 2.31; Nb(s) 0.24 -4.41 -0.68; Nb(s) 3.45 -0.84 -0.66"}}, "notes": ["SiBr3N(CH3)2* is taken as it lands from the gas, with no full bond from its Si to the slab. A form with one may be much lower, and may be the one in which it lands on another face.", "In RPBE the reactant lies above the free molecule at this structure, so that method's rates here mean little."], "run_times": ["a search for a fragment's poses with the learned potential PET-MAD (100 atoms): 460 s on 16 vCPUs (AMD EPYC).", "a search for a step's saddles with the learned potential PET-MAD (100 atoms): 2,296 s on 16 vCPUs (AMD EPYC).", "rev-vdW-DF2 search for a saddle and its ends in our DFT code, with the learned potential PET-MAD choosing the steps, 2 runs (100 atoms): 734 to 1,880 s each on 16 vCPUs (AMD EPYC, Intel Xeon).", "rev-vdW-DF2 relaxation of a slab in our DFT code (87 atoms): 33 s on 16 vCPUs (AMD EPYC).", "rev-vdW-DF2 single point on a slab in our DFT code, with a search for lower electronic states, 3 runs (87 to 100 atoms): 16 to 465 s each on 16 vCPUs (AMD EPYC, Intel Xeon).", "r²SCAN+rVV10 single point on a slab in our DFT code, with a search for lower electronic states, 2 runs (87 to 100 atoms): 89 to 245 s each on 16 vCPUs (AMD EPYC, Intel Xeon).", "optB88-vdW single point on a slab in our DFT code, with a search for lower electronic states, 2 runs (87 to 100 atoms): 48 to 54 s each on 16 vCPUs (AMD EPYC).", "RPBE single point on a slab in our DFT code, with a search for lower electronic states, 2 runs (87 to 100 atoms): 24 to 39 s each on 16 vCPUs (AMD EPYC).", "searches for saddles and their ends with a learned potential, and not DFT (100 atoms): 26 s on one shared H100.", "rev-vdW-DF2 force constants of an adsorbate by finite differences in our DFT code, 3 runs (100 atoms): 299 to 529 s each on 16 vCPUs (AMD EPYC)."]}